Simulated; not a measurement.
{"formula": "CrRu6Al5", "space_group": "Cmmm", "property": "magnetic ground state among collinear orders", "method": {"name": "r²SCAN", "program": "dft", "known_error": "On metals of V to Ni other than oxides and halides in our tests, it told rightly whether a magnet has a net moment or is an antiferromagnet in 82 of 96, made strong magnets' net moments 14% too large on average, and gave moments to 13 of 22 that have no magnetic order. Its competing phases and elements may have used any of our builds. Put on one zero, their energies agreed within 0.13 meV per atom in nine of ten, but about one magnetic run in fifty ended in another state."}, "notes": ["r²SCAN puts the magnetic metals Cr, Fe and Co too low in energy beside many of their compounds, so one that has been made can seem unstable, most of all where that element is among its competing phases."], "values": {"magnetic_order": "none", "kind_of_order_is_decided_in_this_method": true, "net_moment_μB_per_formula_unit": 0.0}, "structure": {"cell": {"a": 4.203, "b": 12.605, "c": 5.954}, "sites": [["Cr", "2a", 0, 0, 0], ["Ru", "4l", 0, 0.5, 0.2453], ["Ru", "8n", 0, 0.1642, 0.2486], ["Al", "2d", 0, 0, 0.5], ["Al", "4i", 0, 0.3322, 0], ["Al", "4j", 0, 0.334, 0.5]], "relaxed_in": "r²SCAN", "starting_structure": "a calculated one from the Alexandria database"}, "ground_state": {"method": "r²SCAN", "program": "dft", "energy_above_hull_meV_per_atom": 2}, "notes_on_the_results": {"notes": ["No lower state came from starting with parallel or opposed spins. The first, coarse run had moments, which died in the relaxation."]}}